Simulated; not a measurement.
{"formula": "TmPO4", "space_group": "I4_1/amd", "property": "the elastic constants, and the bulk, shear and Young's moduli", "method": {"name": "small strains, starting from the crystal as relaxed in vdW-DF3-opt2", "program": "VASP 6.6.1", "run_in": "vdW-DF3-opt2", "as_run": ["VASP strained the relaxed crystal, in vdW-DF3-opt2."], "in_general": "The cell is strained slightly along each independent direction, its atoms are relaxed, and the elastic constants are read from the stresses, in the ground state's own method and magnetic order. The moduli are Hill's means for a dense polycrystal at 0 K. They say how a perfect crystal gives at first, and nothing of when it yields or breaks. Our DFT code, VASP or ABINIT gives the forces and stresses, and our own scripts fit the constants to them. Outside our DFT code they also relax the atoms, and they correct VASP's stress for its cutoff.", "caveats": ["Our PAW files hold the 4f electrons of Tm in the core, as those of a trivalent ion, so its 4f moments and levels are left out unless a method treats that shell by name."]}, "notes": ["VASP strained the relaxed crystal, in vdW-DF3-opt2."], "caution": "Some of these results are doubtful; see the notes after them.", "values": {"bulk_modulus_in_GPa": 160, "shear_modulus_in_GPa": 72, "Young's_modulus_in_GPa": 189}, "structure": {"origin_choice": 2, "cell": {"a": 6.812, "c": 5.975}, "sites": [["Tm", "4a", 0, 0.75, 0.125], ["P", "4b", 0, 0.25, 0.375], ["O", "16h", 0, 0.0729, 0.2121]], "relaxed_in": "vdW-DF3-opt2", "starting_structure": "a measured one from the Crystallography Open Database"}, "notes_on_the_results": {"notes": ["Elastic constants in GPa (atoms relaxed under strains of about 1%, x along a and y in the plane of a and b): C₁₁ = 305, C₁₂ = 33.7, C₁₃ = 103, C₃₃ = 384, C₄₄ = 83.2, C₆₆ = 21.2.", "A polycrystal, by Hill's mean: bulk modulus 160 GPa, shear modulus 72.4 GPa, Young's modulus 189 GPa, Poisson's ratio 0.30. The crystal is so anisotropic that the mean is only a rough guide, since Reuss's and Voigt's bounds put the shear modulus between 57.0 and 87.8 GPa."]}, "run_times": {"this_calculation": ["The learned potential PET-OMat, finite-difference Hessian to precondition DFT's relaxation, 4 runs (12 atoms): 9 to 10 s each on 4 vCPUs (Intel Xeon), summing to 38 s.", "VASP, vdW-DF3-opt2 relaxation in a fixed cell for the elastic constants, 4 runs (12 atoms, 5×5×5 k-mesh): from 91 s (2 steps) to 2.1 min (3 steps) on 16 vCPUs, summing to 7.3 min.", "Together these used 2.0 vCPU-hours."]}}